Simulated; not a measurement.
{"formula": "Bi4CoAl7O18", "space_group": "P2", "property": "spin–orbit splittings at the band edges", "method": {"name": "r²SCAN with spin–orbit coupling", "program": "dft", "known_error": "In our tests on 11 semiconductors with no atom heavier than tellurium, r²SCAN's split-off energies were typically 5% under the measured ones (in Carrier and Wei, arXiv:cond-mat/0403409), while its gaps are usually too narrow, and its spin splittings have had only one test against measurement (Sakano et al., arXiv:1205.3005)."}, "notes": ["The bands, and so the gap, were made self-consistent with spin–orbit coupling, with no atom moved.", "Coordinates of k are in the reciprocal axes of the conventional cell.", "The remaining notes are on the crystal's structure and ground state.", "In a compound of low-spin Fe, Co or Ni without moments, the gap in r²SCAN+U can be too wide as well as too narrow.", "With spin–orbit coupling a gap in r²SCAN+U is usually too narrow, so it needn't be nearer the real one than the gap without."], "caution": "Some of these results are doubtful; see the notes after them.", "values": {"r²SCAN_gap_without_the_coupling_eV": 2.27, "r²SCAN_gap_with_the_coupling_eV": 2.17, "valence_top_at": "near k = (0.17, 0, 0.08)", "conduction_bottom_at": "near k = (0, 0.5, 0.04)", "valence_spin_splitting_meV": 24, "valence_spin_splitting_coefficient_α_eV_Å": 0.1, "conduction_spin_splitting_meV": 8, "conduction_spin_splitting_coefficient_α_eV_Å": 0.14}, "structure": {"cell": {"a": 7.73, "b": 5.703, "c": 8.107, "beta": 90.05}, "sites": [["Bi", "2e", 0.1688, 0, 0.6659], ["Bi", "2e", 0.3299, 0.0018, 0.1652], ["Co", "1a", 0, 0.7473, 0], ["Al", "1a", 0, 0.2658, 0], ["Al", "1d", 0.5, 0.2623, 0.5], ["Al", "1d", 0.5, 0.7411, 0.5], ["Al", "2e", 0.1483, 0.501, 0.338], ["Al", "2e", 0.3516, 0.5025, 0.8383], ["O", "1b", 0, 0.5035, 0.5], ["O", "1c", 0.5, 0.5027, 0], ["O", "2e", 0.1259, 0.7523, 0.2069], ["O", "2e", 0.1272, 0.252, 0.2068], ["O", "2e", 0.1379, 0.4982, 0.9126], ["O", "2e", 0.1429, 0.0056, 0.9315], ["O", "2e", 0.3577, 0.0012, 0.4311], ["O", "2e", 0.3624, 0.502, 0.4127], ["O", "2e", 0.372, 0.2526, 0.7063], ["O", "2e", 0.3729, 0.7512, 0.7064]], "relaxed_in": "r²SCAN+U (U = 2.3 eV on Co)", "starting_structure": "a guess, made by putting other elements into another crystal's structure, and relaxing or resizing it with learned potentials"}, "ground_state": {"method": "r²SCAN+U", "program": "dft", "energy_above_hull_meV_per_atom": 7, "magnetic_order": "none"}, "notes_on_the_results": {"notes": ["r²SCAN's gap with the coupling, 2.17 eV, is well under HSE06's with spin–orbit coupling, 3.74, which can make the spin splittings many times too large.", "Without the coupling, neither edge is a threefold level that lies clear of the other bands, so no split-off energy is given.", "Spins at the valence edge: the band's two branches lie 24 meV apart. The edge lies 0.150 Å⁻¹ from Γ, where time reversal makes them meet, and 4.9 meV higher than the band there. Near Γ they part by 2αk, with a linear coefficient α of 0.10 eV Å roughly along [3 0 2] and next to nothing across it. The spins keep mostly to one axis, roughly along [1 0 1]. Their component along it makes up 98% of their squared length, with each direction of k weighted by its splitting squared. Rashba's pattern makes up 1% of the spins' squared length, with the same weights.", "Spins at the conduction edge: the band's two branches lie 8.1 meV apart. The edge lies 0.032 Å⁻¹ from the zone-boundary point k = (0, 0.5, 0), where time reversal makes them meet, and under 1 meV lower than the band there. Near that point they part by 2αk, with a linear coefficient α of 0.14 eV Å across [0 1 0] and 0.06 along it. The spins point towards the point or away from it, in a radial pattern, one way where k lies roughly along [1 0 −3] and the other way where it lies across that. Their component along any one axis makes up at most 51% of their squared length, with each direction of k weighted by its splitting squared. Rashba's pattern makes up 0% of the spins' squared length, with the same weights."]}, "run_times": {"this_property": ["r²SCAN single point (30 atoms, 24 k-points): 33 s on 4 vCPUs (Intel Xeon).", "r²SCAN single point (30 atoms, 120 k-points): 13 s on 16 vCPUs (AMD EPYC).", "r²SCAN single point with band energies, 2 runs (30 atoms, 24 k-points): 11 s (bands at 25 k-points) and 34 s (bands at 84 k-points) on 16 vCPUs.", "r²SCAN+SOC single point with band energies (30 atoms, 24 k-points, with a search for the band edges over many further k-points): 4.2 min on 16 vCPUs (Intel Xeon).", "Together these used 85 vCPU-minutes."]}}